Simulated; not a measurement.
{"formula": "Y4GeS3", "space_group": "R-3m", "property": "band gap", "method": {"name": "HSE06, without phonons or spin–orbit coupling", "program": "dft", "known_error": "In our tests HSE06 closed several narrow gaps, of up to 0.3 eV, and an optical one of 0.75 eV. A zero can also be false where the real crystal has a lower symmetry."}, "notes": ["The calculation keeps the crystal's symmetry, so it could miss a gap that needs orbitals or charges to order, or atoms to pair."], "structure": {"cell": {"a": 3.993, "c": 38.906}, "sites": [["Y", "6c", 0, 0, 0.1275], ["Y", "6c", 0, 0, 0.3751], ["Ge", "3a", 0, 0, 0], ["S", "3b", 0, 0, 0.5], ["S", "6c", 0, 0, 0.2472]], "relaxed_in": "r²SCAN", "starting_structure": "a calculated one from the Materials Project"}, "values": {"band_gap_eV": 0.0}, "ground_state": {"method": "r²SCAN", "program": "dft", "energy_above_hull_meV_per_atom": 61, "band_gap_eV": 0.0, "magnetic_order": "none"}, "notes_on_the_results": {"notes": ["The remaining notes are on the crystal's structure and ground state.", "The crystal lies 61 meV per atom above another structure of this formula, one built by analogy with a form of Ce₄GeS₃, in space group I4/mmm."]}, "run_times": {"this_property": ["HSE06 single point with band energies (8 atoms, 100 k-points, bands at 7 k-points): 17 s on 16 vCPUs (Intel Xeon Platinum 8488C)."]}}